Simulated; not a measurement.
{"material": "Pmn2₁ WTe₂(001) on P6₃/mmc WB₂(0001)", "family": "joints between two conductors", "design": {"substrate": "WB2", "film": "WTe2", "fit": 1}, "method": "One abrupt interface between two stoichiometric slabs in vacuum, at 0 K, with the film strained to the substrate. Indices are on the axes of each space group's standard setting. Each crystal was relaxed beforehand in r²SCAN+rVV10 in VASP. The learned potential PET-MAD ranked its faces and endings, and with D3 chose the arrangement, and but for magnetic metals and some other magnets set the film's thinning and inner displacements and each slab's far face, which DFT holds as they are. r²SCAN+rVV10 in our DFT code (PAW, 480 eV, dipole correction) relaxed up to 6 Å on each side of the interface, and the same atoms of each slab alone, for up to three pairs of endings. The values are those of the pair with the highest work of separation less the cost of its two cuts, which is the potential's less what the bare slabs gain in DFT.", "check_against_measurements": {"summary": "The works were compared with published values for 30 pairs. The 6 pairs of solid elements, whose values rest on estimated surface energies, were 0.27 J/m² off (root mean square), but the 24 of a metal on a carbide, nitride or boride, mostly measured as liquid drops and then raised by 28% (the median by which the solid metals' calculated surface energies exceed their liquids' measured surface tensions), were 1.3 J/m² too high on average, and their differences hardly beat predicting none (1.15 against 1.26 J/m²). The work functions of 41 faces, nearly all of elements, were 0.31 eV off, and 0.11 eV too low on average. Works between other compounds, and the distance, are unchecked. About a fifth of the library was added after this comparison: most of its magnets, ordered alloys and semimetals, every crystal of over 24 atoms, and those with Pr, Nd or a noble gas.", "properties": {"work of separation": {"bar": "missed, with an error in a change of 1.18 J/m², against a bar of 0.45 and 1.44 for predicting no change", "least_change_taken_as_resolved": "1.45 J/m²"}, "contact potential": {"bar": "missed, with an error in a change of 0.41 eV, against a bar of 0.30 and 0.82 for predicting no change", "least_change_taken_as_resolved": "0.45 eV"}}}, "warnings": ["Nothing tests how far the two crystals would react in time, or whether this interface could be grown. Other faces, endings or oxygen contents can give very different values."], "caution": "Some of these results are doubtful; see the notes after them.", "substrate": {"formula": "WB2", "space_group": "P6_3/mmc", "lattice_lengths_A": [3.006, 3.006, 13.93], "face": "(0001)", "cells_in_the_ending": 1, "outer_planes_before_relaxing": "W, B at 1.6 Å, B at 2.2 Å", "on_the_relaxed_bare_face": "each element's outermost atom lies at a depth of 0.0 Å for W and 1.5 Å for B", "bare_work_function_eV": 4.9}, "film": {"formula": "WTe2", "space_group": "Pmn2_1", "lattice_lengths_A": [3.497, 6.279, 14.387], "face": "(001)", "cells_in_the_ending": 1, "outer_planes_before_relaxing": "Te, Te at 0.6 Å, W₂ at 2.1 Å", "on_the_relaxed_bare_face": "each element's outermost atom lies at a depth of 0.0 Å for Te and 2.0 Å for W", "note": "The lattice lengths are the unstrained crystal's, and the bare levels the strained film's.", "bare_work_function_eV": 4.56}, "fit": "3 cells of WTe₂(001) on 8 of WB₂(0001), with [010] along [11-20], in 62.6 Å² and 132 atoms; the film is strained by −0.7% and −4.3% in the plane and +3.1% along its normal", "values": {"work_of_separation_J_per_m2": 1.56, "shortest_distance_across_A": 2.64, "contact_potential_eV": -0.34}, "standard_errors": {}, "definitions": {"work_of_separation_J_per_m2": "The energy to part the interface into two relaxed slabs, with the film still strained.", "shortest_distance_across_A": "The shortest distance between an atom of the substrate and one of the film.", "contact_potential_eV": "The film's work function less the substrate's, on the bare faces that join."}, "search": ["the learned potential PET-MAD, with D3's dispersion, relaxed 32 placings of 2 pairs of endings, and has a work of separation of 2.04 J/m² for this one", "WB₂ ends, before relaxing and in one cell of its face, in W, B at 1.6 Å, B at 2.2 Å", "WTe₂ ends, before relaxing and in one cell of its face, in Te, Te at 0.6 Å, W₂ at 2.1 Å"], "other_endings": [], "bonding": "shortest distance across 2.64 Å (Te–W, the film's atom first); contacts within 1.17 times their covalent radii and 0.7 Å of both atoms' shortest: Te–W 22.4 per nm² at 2.64–3.34 Å", "structure": {"cell_A": [[6.012, 0.0, 0.0], [0.0, 10.413, 0.0], [0.0, 0.0, 40.32]], "symbols": "B B W B B W B B W B B W B B W B B W B B W B B W B B W B B W B B W B B W B B W B B W B B W B B W B B W B B W B B W B B W B B W B B W B B W B B W B B W B B W B B W B B W B B W B B W B B W B B W Te Te W W Te Te Te Te W W Te Te Te Te W W Te Te Te Te W W Te Te Te Te W W Te Te Te Te W W Te Te", "substrate_atoms": 96, "positions_from_the_learned_potential_A": [[0.0, 10.41, 7.12], [0.0, 1.73, 7.11], [1.51, 0.87, 8.69], [0.0, 1.73, 10.28], [1.5, 0.86, 10.93], [0.0, 1.74, 12.49], [0.0, 0.0, 14.08], [1.5, 0.87, 14.08], [6.01, 1.74, 15.65], [1.5, 0.87, 17.25], [6.01, 1.75, 17.88], [1.42, 0.88, 19.42], [3.01, 10.41, 7.12], [3.01, 1.73, 7.11], [4.51, 0.87, 8.69], [3.01, 1.73, 10.28], [4.51, 0.86, 10.93], [3.01, 1.74, 12.49], [3.01, -0.0, 14.08], [4.51, 0.87, 14.08], [3.0, 1.73, 15.66], [4.5, 0.87, 17.24], [3.0, 1.73, 17.91], [4.57, 0.88, 19.39], [1.5, 2.6, 7.12], [1.5, 4.34, 7.11], [3.01, 3.47, 8.69], [1.5, 4.34, 10.28], [3.01, 3.47, 10.93], [1.5, 4.34, 12.49], [1.5, 2.6, 14.08], [3.01, 3.47, 14.08], [1.5, 4.34, 15.66], [3.0, 3.47, 17.22], [1.51, 4.33, 17.9], [3.01, 3.45, 19.38], [0.0, 5.2, 7.12], [0.0, 6.94, 7.11], [1.51, 6.08, 8.69], [0.0, 6.94, 10.28], [1.5, 6.07, 10.93], [0.0, 6.94, 12.49], [0.0, 5.21, 14.08], [1.5, 6.07, 14.08], [6.01, 6.94, 15.66], [1.51, 6.08, 17.25], [0.0, 6.97, 17.9], [1.4, 6.04, 19.43], [4.51, 2.6, 7.12], [4.51, 4.34, 7.11], [0.0, 3.47, 8.69], [4.51, 4.34, 10.28], [0.0, 3.47, 10.93], [4.51, 4.34, 12.49], [4.51, 2.6, 14.08], [0.0, 3.47, 14.08], [4.51, 4.34, 15.65], [6.01, 3.47, 17.24], [4.5, 4.32, 17.89], [0.0, 3.47, 19.41], [3.01, 5.2, 7.12], [3.01, 6.94, 7.11], [4.51, 6.08, 8.69], [3.01, 6.94, 10.28], [4.51, 6.07, 10.93], [3.01, 6.94, 12.49], [3.01, 5.21, 14.08], [4.51, 6.07, 14.08], [3.0, 6.94, 15.67], [4.5, 6.08, 17.24], [3.0, 6.92, 17.93], [4.58, 6.04, 19.39], [1.5, 7.81, 7.12], [1.5, 9.54, 7.11], [3.01, 8.68, 8.69], [1.5, 9.54, 10.28], [3.01, 8.67, 10.93], [1.5, 9.54, 12.49], [1.5, 7.81, 14.08], [3.01, 8.68, 14.08], [1.5, 9.55, 15.66], [3.0, 8.67, 17.25], [1.49, 9.54, 17.92], [3.02, 8.68, 19.39], [4.51, 7.81, 7.12], [4.51, 9.54, 7.11], [0.0, 8.68, 8.69], [4.51, 9.54, 10.28], [0.0, 8.67, 10.93], [4.51, 9.54, 12.49], [4.51, 7.81, 14.08], [0.0, 8.68, 14.08], [4.51, 9.54, 15.66], [0.0, 8.68, 17.25], [4.53, 9.54, 17.91], [6.01, 8.68, 19.44], [0.55, 3.48, 33.21], [3.53, 1.75, 32.63], [1.15, 1.74, 31.2], [5.01, 3.48, 30.99], [2.61, 3.47, 29.57], [5.6, 1.74, 28.98], [2.03, 1.71, 25.86], [4.99, 3.47, 25.24], [1.4, 3.46, 23.9], [3.66, 1.52, 23.72], [0.04, 1.72, 22.09], [3.14, 3.47, 21.97], [0.55, 6.95, 33.21], [3.53, 5.22, 32.63], [1.15, 5.21, 31.2], [5.01, 6.95, 30.99], [2.61, 6.94, 29.57], [5.6, 5.21, 28.98], [2.03, 5.22, 25.85], [5.09, 7.0, 25.36], [1.44, 6.99, 23.84], [3.65, 5.41, 23.72], [0.04, 5.23, 22.15], [3.01, 6.92, 21.53], [0.55, 0.01, 33.21], [3.53, 8.69, 32.63], [1.15, 8.68, 31.2], [5.01, 0.01, 30.99], [2.61, 0.0, 29.57], [5.6, 8.68, 28.98], [2.06, 8.68, 25.85], [5.08, 10.35, 25.36], [1.43, 10.38, 23.84], [3.62, 8.68, 23.66], [5.98, 8.68, 22.21], [3.01, 0.01, 21.56]], "relaxed_positions_A": [[0.0, 10.41, 7.12], [0.0, 1.73, 7.11], [1.51, 0.87, 8.69], [0.0, 1.73, 10.28], [1.5, 0.86, 10.93], [0.0, 1.74, 12.49], [0.0, 0.0, 14.08], [1.5, 0.87, 14.08], [6.02, 1.73, 15.68], [1.5, 0.87, 17.31], [6.01, 1.75, 17.91], [1.45, 0.89, 19.44], [3.01, 10.41, 7.12], [3.01, 1.73, 7.11], [4.51, 0.87, 8.69], [3.01, 1.73, 10.28], [4.51, 0.86, 10.93], [3.01, 1.74, 12.49], [3.01, 0.0, 14.08], [4.51, 0.87, 14.08], [3.0, 1.73, 15.68], [4.51, 0.86, 17.3], [3.0, 1.73, 17.93], [4.54, 0.87, 19.4], [1.5, 2.6, 7.12], [1.5, 4.34, 7.11], [3.01, 3.47, 8.69], [1.5, 4.34, 10.28], [3.01, 3.47, 10.93], [1.5, 4.34, 12.49], [1.5, 2.6, 14.08], [3.01, 3.47, 14.08], [1.5, 4.34, 15.67], [3.01, 3.47, 17.26], [1.51, 4.33, 17.91], [3.02, 3.47, 19.38], [0.0, 5.2, 7.12], [0.0, 6.94, 7.11], [1.51, 6.08, 8.69], [0.0, 6.94, 10.28], [1.5, 6.07, 10.93], [0.0, 6.94, 12.49], [0.0, 5.21, 14.08], [1.5, 6.07, 14.08], [6.02, 6.94, 15.68], [1.51, 6.07, 17.31], [0.0, 6.95, 17.92], [1.4, 6.01, 19.46], [4.51, 2.6, 7.12], [4.51, 4.34, 7.11], [0.0, 3.47, 8.69], [4.51, 4.34, 10.28], [0.0, 3.47, 10.93], [4.51, 4.34, 12.49], [4.51, 2.6, 14.08], [0.0, 3.47, 14.08], [4.51, 4.34, 15.67], [6.01, 3.47, 17.29], [4.51, 4.33, 17.9], [0.0, 3.48, 19.4], [3.01, 5.2, 7.12], [3.01, 6.94, 7.11], [4.51, 6.08, 8.69], [3.01, 6.94, 10.28], [4.51, 6.07, 10.93], [3.01, 6.94, 12.49], [3.01, 5.21, 14.08], [4.51, 6.07, 14.08], [3.0, 6.94, 15.7], [4.5, 6.08, 17.3], [3.0, 6.93, 17.97], [4.56, 6.05, 19.41], [1.5, 7.81, 7.12], [1.5, 9.54, 7.11], [3.01, 8.68, 8.69], [1.5, 9.54, 10.28], [3.01, 8.67, 10.93], [1.5, 9.54, 12.49], [1.5, 7.81, 14.08], [3.01, 8.68, 14.08], [1.5, 9.54, 15.68], [3.0, 8.67, 17.31], [1.49, 9.55, 17.94], [3.01, 8.7, 19.44], [4.51, 7.81, 7.12], [4.51, 9.54, 7.11], [0.0, 8.68, 8.69], [4.51, 9.54, 10.28], [0.0, 8.67, 10.93], [4.51, 9.54, 12.49], [4.51, 7.81, 14.08], [0.0, 8.68, 14.08], [4.5, 9.54, 15.68], [0.0, 8.68, 17.3], [4.52, 9.54, 17.93], [6.02, 8.67, 19.45], [0.07, 3.46, 33.32], [3.05, 1.73, 32.74], [0.66, 1.73, 31.31], [4.52, 3.47, 31.1], [2.13, 3.46, 29.68], [5.12, 1.73, 29.09], [2.07, 1.69, 25.97], [5.04, 3.47, 25.28], [1.5, 3.45, 24.01], [3.67, 1.54, 23.79], [0.06, 1.74, 22.24], [3.15, 3.46, 22.02], [0.07, 6.93, 33.32], [3.05, 5.2, 32.74], [0.66, 5.2, 31.31], [4.52, 6.94, 31.1], [2.13, 6.93, 29.68], [5.12, 5.2, 29.09], [2.07, 5.24, 25.95], [5.14, 6.99, 25.38], [1.48, 6.97, 23.9], [3.67, 5.4, 23.78], [0.07, 5.2, 22.24], [3.02, 6.9, 21.62], [0.07, -0.01, 33.32], [3.05, 8.67, 32.74], [0.66, 8.67, 31.31], [4.52, -0.01, 31.1], [2.13, -0.01, 29.68], [5.12, 8.67, 29.09], [2.09, 8.67, 25.92], [5.13, 10.35, 25.39], [1.47, 10.39, 23.91], [3.64, 8.68, 23.71], [6.0, 8.68, 22.29], [3.02, 0.04, 21.64]], "largest_force_eV_per_A": 0.042}, "notes_on_the_results": {"warnings": ["WTe₂ has few states at its Fermi level, which its faces, strain or doping can therefore move, and it's calculated without spin–orbit coupling."]}, "run_times": ["structure search with the learned potential PET-MAD and D3 (132 atoms): 200 s on 16 vCPUs (AMD EPYC).", "r²SCAN+rVV10 relaxation of a slab in our DFT code, 3 runs (36 to 132 atoms): 40 to 359 s each on 16 vCPUs (Intel Xeon).", "r²SCAN+rVV10 single point of a slab in our DFT code (132 atoms): 218 s on 60 vCPUs (AMD EPYC).", "r²SCAN+rVV10 single point of a slab in our DFT code, 2 runs (36 to 96 atoms): 113 to 120 s each on 16 vCPUs (Intel Xeon)."]}